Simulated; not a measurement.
{"series": "Capture at the (-2/-3) level of v_C in diamond, alone and with a neighbouring defect", "what_changes": "the neighbour", "about": "These values are gathered from the members' own records, and the series may have further members that aren't given here. A pair of members is compared in the methods that have both. The methods disagree on it if two put it in opposite orders, each by more than any stated margin, and it's otherwise too close to tell if one is within that margin. Signs are counted likewise. A percentage is null where the mean size is within the margin. Agreement between methods doesn't show that they're right.", "quantities": [{"quantity": "the level above the valence band, in eV", "methods_and_checks": ["DFT, in supercells of 120 to 224 sites, with the screened hybrid HSE06, r²SCAN with 1/ε∞ of exact exchange (DD-r²SCAN), the middle-range hybrid HISS and plain r²SCAN. Each has its own band edges and its own curves, along the line between the two charges' minima. A small v is a vacancy. HSE06's levels passed their lab check, missing 55 measured ones, mostly in Si, Ge and GaN, by 0.13 eV on average (10% of the gap), while HISS's and r²SCAN's failed it. HSE06's differences within a host missed by 0.14 eV, nearly their own mean size, its only three in oxides were about 0.4 eV too shallow, and no gate oxide or silicon nitride was checked."], "members": [{"member": "Be_C–v_C", "note": "Its own record has further notes.", "HSE06": 4.91, "DD-r²SCAN": 5.09, "HISS": 5.42, "r²SCAN": 4.35}, {"member": "B_C–v_C", "note": "Its own record has further notes. It's outside the gap in r²SCAN.", "HSE06": 5.13, "DD-r²SCAN": 5.3, "HISS": 5.62, "r²SCAN": 4.58}, {"member": "Mg_C–v_C", "note": "Its own record has further notes.", "HSE06": 4.26, "DD-r²SCAN": 4.35, "HISS": 4.55, "r²SCAN": 3.79}, {"member": "Al_C–v_C", "note": "Its own record has further notes.", "HSE06": 3.69, "DD-r²SCAN": 3.77, "HISS": 3.93, "r²SCAN": 3.29}], "agreement": {"margin": 0.03, "all methods": {"on_each_member's_sign": {"agree": 4, "disagree": 0}, "on_each_pair's_order": {"agree": 6, "disagree": 0}}, "DD-r²SCAN against HSE06": {"on_each_member's_sign": {"agree": 4, "disagree": 0}, "on_each_pair's_order": {"agree": 6, "disagree": 0}, "mean_difference": 0.13, "mean_absolute_difference_as_percent_of_the_mean_size": 2.9, "mean_absolute_difference_in_changes_between_members_as_percent_of_their_mean_size": 7.6}, "HISS against HSE06": {"on_each_member's_sign": {"agree": 4, "disagree": 0}, "on_each_pair's_order": {"agree": 6, "disagree": 0}, "mean_difference": 0.383, "mean_absolute_difference_as_percent_of_the_mean_size": 8.5, "mean_absolute_difference_in_changes_between_members_as_percent_of_their_mean_size": 20.3}, "r²SCAN against HSE06": {"on_each_member's_sign": {"agree": 4, "disagree": 0}, "on_each_pair's_order": {"agree": 6, "disagree": 0}, "mean_difference": -0.495, "mean_absolute_difference_as_percent_of_the_mean_size": 11.0, "mean_absolute_difference_in_changes_between_members_as_percent_of_their_mean_size": 11.3}}}, {"quantity": "the mean of the two charges' relaxation energies, in eV", "methods_and_checks": ["DFT, in supercells of 120 to 224 sites, with the screened hybrid HSE06, r²SCAN with 1/ε∞ of exact exchange (DD-r²SCAN), the middle-range hybrid HISS and plain r²SCAN. Each has its own band edges and its own curves, along the line between the two charges' minima. A small v is a vacancy. These missed their lab check: 20 in HSE06, mostly in GaN, were too large by 0.17 eV on average (53% of their mean), as an offset and not a factor, though changes within a host were good to 28%."], "members": [{"member": "Be_C–v_C", "note": "Its own record has further notes.", "HSE06": 0.14, "HISS": 0.19, "r²SCAN": 0.12}, {"member": "B_C–v_C", "note": "Its own record has further notes.", "HSE06": 0.19, "DD-r²SCAN": 0.19, "HISS": 0.2}, {"member": "Mg_C–v_C", "note": "Its own record has further notes.", "HSE06": 0.04, "DD-r²SCAN": 0.05, "HISS": 0.13, "r²SCAN": 0.02}, {"member": "Al_C–v_C", "note": "Its own record has further notes. r²SCAN's rests on an extended curve.", "HSE06": 0.06, "DD-r²SCAN": 0.06, "HISS": 0.18, "r²SCAN": 0.03}]}, {"quantity": "the classical barrier to capturing an electron, in eV, where the level is in the gap and the curves give one under 2.5", "methods_and_checks": ["DFT, in supercells of 120 to 224 sites, with the screened hybrid HSE06, r²SCAN with 1/ε∞ of exact exchange (DD-r²SCAN), the middle-range hybrid HISS and plain r²SCAN. Each has its own band edges and its own curves, along the line between the two charges' minima. A small v is a vacancy. These missed their lab check: half of 16 in HSE06 were 0.12 to 2.3 eV where the measured activation energy is under 0.09, so a high one doesn't show that the real capture is slow."], "members": [{"member": "Be_C–v_C", "note": "Its own record has further notes. HSE06's, DD-r²SCAN's and HISS's rest on an extended curve.", "r²SCAN": 0.03}, {"member": "B_C–v_C", "note": "Its own record has further notes.", "HSE06": 0.0, "DD-r²SCAN": 0.02, "HISS": 0.09}, {"member": "Mg_C–v_C", "note": "Its own record has further notes. HSE06's is over 2.5. HISS's rests on an extended curve."}, {"member": "Al_C–v_C", "note": "Its own record has further notes. HSE06's is over 2.5."}]}]}